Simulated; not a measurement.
{"formula": "Mg3Cu5", "space_group": "Cmmm", "property": "plasma frequency and Fermi velocity", "method": {"name": "r²SCAN", "program": "The DFT code and BoltzTraP2 26.3.1", "known_error": "In our tests on 28 metals, its plasma frequencies missed the measured ones by 13% in the median and were mostly too high, most of all in the magnets Fe and FeSn, at 1.7 and 2.6 times the measured."}, "notes": ["BoltzTraP2 interpolated the bands from 2057 irreducible k-points. The sums over the Fermi surface are at 300 K, without spin–orbit coupling. The plasma frequency is Drude's, unscreened. All electrons are taken to have one mean free path λ, which isn't calculated. Correlations that make electrons heavier are left out."], "values": {"plasma_frequency_eV": 8.03, "rms_fermi_velocity_1e5_m_per_s": 10.7, "resistivity_times_mean_free_path_1e-16_ohm_m2": 8.41, "lowest_plasma_frequency_eV": 7.74, "highest_plasma_frequency_eV": 8.23, "resistivity_times_mean_free_path_along_best_axis_1e-16_ohm_m2": 8.21, "resistivity_times_mean_free_path_along_worst_axis_1e-16_ohm_m2": 8.82}, "structure": {"cell": {"a": 6.908, "b": 8.045, "c": 4.037}, "sites": [["Mg", "2a", 0, 0, 0], ["Mg", "4j", 0, 0.2665, 0.5], ["Cu", "2b", 0.5, 0, 0], ["Cu", "4e", 0.25, 0.25, 0], ["Cu", "4h", 0.246, 0, 0.5]], "relaxed_in": "r²SCAN", "starting_structure": "a calculated one from the Alexandria database"}, "ground_state": {"method": "r²SCAN", "program": "dft", "energy_above_hull_meV_per_atom": 116, "magnetic_order": "none"}, "notes_on_the_results": {"notes": ["The plasma frequency is 8.23 eV along c, 8.11 along b and 7.74 along a, with a root mean square of 8.03. On their own k-mesh, these sums have 0.30 states per eV and atom at the Fermi level.", "The resistivity times λ is 8.21 × 10⁻¹⁶ Ω m² along c, 8.22 along b and 8.82 along a, with a harmonic mean of 8.41."]}, "run_times": {"this_property": ["r²SCAN single point with band energies (8 atoms, 384 k-points, bands at 128 k-points): 22 s on 4 vCPUs (Intel Xeon).", "r²SCAN single point with band energies, 7 runs (8 atoms, 384 k-points): from 13 s (bands at 305 k-points) to 27 s (bands at 320 k-points) on 16 vCPUs (Intel Xeon), summing to 2.4 min.", "BoltzTraP2, band interpolation and Boltzmann transport, 4 runs (8 atoms, 5 bands): from 12 s (128 irreducible k-points) to 27 s (2,057 irreducible k-points) on 4 vCPUs (Intel Xeon), summing to 63 s.", "Together these used 43 vCPU-minutes."]}}